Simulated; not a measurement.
{"material": "amorphous Si₈₅Al₁₅ oxide", "family": "silicate glasses and oxynitrides", "design": {"base": "Si", "second": "Al", "second_percent": 15, "third": null, "third_percent": 0, "fourth": null, "fourth_percent": 0, "nitrogen": 0}, "nominal_atomic_percent": {"Al": 5.13, "O": 65.81, "Si": 29.06}, "method": "One cell of this glass, which learned potentials quenched from the melt and DFT then relaxed. One cell's values scatter about the glass's. Springs kept the hot anions from pairing. So fast a quench leaves more disorder than a real glass has, and the composition may really crystallise or unmix. VASP then calculated the cells in r²SCAN+rVV10 at one k-point, without spin. A cell counts as relaxed if no force is over 0.15 eV/Å. A learned potential proposes how the ions follow a strain or a field, and directions in which it slides are pinned. That can leave one cell's modulus a fifth too high. The moduli are Voigt's averages, an upper bound. Neighbours are counted within 1.32 times the cation's usual distance to its three nearest anions, and their means are over the cations. The mean bond length averages each kind of bond's median. The formation energy is from the elements' crystals and molecules, whose runs had their own cutoff and k-meshes, with no correction. The electrons' responses are plain r²SCAN's. The spectrum is of independent electrons on a finer mesh, with the empty bands raised by HSE06's shift. Tauc's line is fitted where α is 30,000 to 200,000 per cm, and no gap is given where it ends well below the cells' lowest transitions. The index is at 633 nm, from ε∞ in a finite field, with that spectrum's dispersion.", "check_against_measurements": {"summary": "Against measurements on dense films and bulk glasses of oxides and oxynitrides, this method's mean error, and its root-mean-square error in a change, were: density 1% low and 5% (45 cases); Young's modulus 18% low and 21% (29 cases); index 1% high and 3% (34 cases); dielectric constant κ 3% low and 37% (76 cases); Tauc gap 13% low and 23% (31 cases, and 1 with no value). Over amorphous materials of all sorts, they were 1% high and 2% for 50 bond lengths, and 1% high and 13% for 53 coordination numbers. No formation energy or thermal conductivity was compared.", "properties": {"density": {"bar": "met", "least_change_taken_as_resolved": "12%"}, "Young's modulus": {"bar": "missed, with an error in a change of 21% (23% among films), against a bar of 11% and 64% for predicting no change", "least_change_taken_as_resolved": "26%"}, "refractive index": {"bar": "missed, with an error in a change of 4.1% among films, against a bar of 3.5% and 19% for predicting no change", "least_change_taken_as_resolved": "7%"}, "dielectric constant κ": {"bar": "missed, with an error in a change of 37% (45% among films), against a bar of 15% and 90% for predicting no change", "least_change_taken_as_resolved": "57%"}, "Tauc gap": {"bar": "missed, with an error in a change of 23%, against a bar of 9% and 39% for predicting no change", "least_change_taken_as_resolved": "26%"}, "mean bond length": {"bar": "missed, with an error in a change of 2.7% among films, against a bar of 2% and 22% for predicting no change", "least_change_taken_as_resolved": "4%"}, "mean coordination number": {"bar": "missed, with an error in a change of 13% (15% among films), against a bar of 10% and 69% for predicting no change", "least_change_taken_as_resolved": "17%"}}}, "atoms_in_the_cell": {"Al": 4, "O": 64, "Si": 29}, "density_g_per_cm3": 2.416, "youngs_modulus_gpa": 86.097, "mean_coordination": 4.03, "mean_bond_length_angstrom": 1.629, "formation_energy_ev_per_atom": -2.994, "bulk_modulus_gpa": 49.086, "shear_modulus_gpa": 35.646, "failures": [], "structure_from_the_learned_potential": {"cubic_cell_side_angstrom": 11.058, "positions_angstrom": {"Al": [[9.762, 3.724, 10.384], [2.931, 2.748, 7.457], [0.583, 9.086, 10.068], [5.842, 10.809, 9.685]], "O": [[0.734, 1.759, 0.04], [5.643, 5.845, 7.879], [4.456, 5.071, 1.37], [2.593, 1.328, 6.549], [10.109, 9.871, 10.261], [8.991, 0.711, 6.623], [4.735, 9.879, 0.04], [1.181, 6.941, 6.396], [6.894, 3.497, 9.242], [3.061, 4.066, 6.337], [2.124, 10.863, 4.411], [8.142, 5.165, 7.573], [0.389, 10.845, 6.35], [3.898, 5.965, 9.896], [0.568, 4.299, 10.693], [6.712, 1.034, 8.36], [5.326, 1.522, 10.369], [6.365, 9.948, 3.57], [2.122, 6.06, 0.827], [5.206, 9.348, 5.963], [0.421, 9.533, 2.801], [10.003, 0.224, 1.574], [4.805, 10.289, 8.427], [0.155, 2.24, 2.567], [1.778, 2.846, 8.801], [6.537, 4.751, 2.875], [4.318, 4.028, 3.897], [0.024, 7.083, 10.725], [3.001, 9.666, 2.213], [4.239, 7.559, 0.909], [8.619, 7.829, 9.918], [9.974, 8.209, 6.483], [7.338, 10.193, 10.302], [2.758, 9.786, 6.76], [8.79, 9.157, 2.642], [2.225, 8.264, 4.285], [10.76, 5.524, 1.802], [9.787, 10.976, 4.226], [7.862, 9.45, 5.542], [7.567, 2.815, 6.813], [3.088, 3.103, 11.047], [8.77, 5.818, 3.562], [0.066, 6.881, 4.011], [2.009, 9.679, 10.835], [3.36, 0.743, 0.857], [8.506, 9.677, 8.102], [5.095, 2.672, 1.714], [10.384, 6.453, 8.333], [5.786, 7.726, 9.878], [9.438, 2.642, 0.608], [9.166, 5.337, 10.478], [4.528, 2.702, 8.169], [6.815, 7.407, 3.516], [2.405, 5.693, 4.389], [6.494, 0.578, 5.718], [7.416, 7.546, 7.116], [10.727, 4.306, 4.139], [6.745, 5.617, 5.384], [4.032, 7.853, 7.903], [1.979, 3.084, 4.126], [0.787, 8.574, 8.453], [9.461, 3.168, 8.776], [10.825, 2.054, 5.235], [6.677, 8.561, 1.261]], "Si": [[8.104, 3.663, 8.108], [10.336, 5.644, 3.37], [7.199, 5.872, 3.845], [10.009, 10.23, 2.814], [5.093, 4.122, 2.504], [8.651, 9.463, 9.714], [7.209, 8.788, 2.769], [1.482, 6.935, 4.806], [1.928, 9.594, 3.429], [6.948, 6.033, 6.933], [2.954, 4.211, 4.768], [0.598, 5.762, 0.51], [5.814, 2.35, 8.953], [4.83, 6.837, 8.859], [7.475, 1.206, 6.833], [4.21, 2.049, 0.521], [4.211, 9.351, 7.277], [1.997, 11.021, 6.049], [10.581, 1.687, 1.191], [3.685, 6.111, 0.452], [10.258, 0.597, 5.619], [3.185, 10.205, 0.711], [0.105, 7.576, 7.414], [9.694, 6.658, 9.782], [1.604, 2.928, 10.359], [6.413, 10.087, 5.193], [0.399, 2.885, 4.013], [8.485, 8.707, 6.82], [5.461, 8.385, 0.261]]}}, "structure_relaxed_by_dft": {"cubic_cell_side_angstrom": 11.018, "positions_angstrom": {"Al": [[9.71, 3.714, 10.365], [2.908, 2.767, 7.431], [0.579, 9.009, 10.054], [5.822, 10.783, 9.648]], "O": [[0.711, 1.753, 0.027], [5.611, 5.793, 7.848], [4.439, 5.039, 1.373], [2.576, 1.342, 6.536], [10.086, 9.837, 10.226], [8.948, 0.722, 6.597], [4.732, 9.845, 0.036], [1.19, 6.888, 6.375], [6.873, 3.494, 9.221], [3.039, 4.086, 6.319], [2.104, 10.852, 4.397], [8.123, 5.162, 7.555], [0.38, 10.799, 6.346], [3.866, 5.936, 9.866], [0.552, 4.292, 10.659], [6.675, 1.037, 8.325], [5.29, 1.518, 10.324], [6.348, 9.925, 3.526], [2.109, 6.045, 0.843], [5.181, 9.303, 5.919], [0.44, 9.492, 2.78], [9.956, 0.209, 1.567], [4.803, 10.239, 8.39], [0.164, 2.222, 2.555], [1.755, 2.862, 8.759], [6.542, 4.72, 2.847], [4.336, 4.003, 3.901], [0.017, 7.085, 10.692], [3.026, 9.634, 2.224], [4.232, 7.534, 0.909], [8.576, 7.81, 9.862], [9.935, 8.162, 6.465], [7.316, 10.178, 10.273], [2.744, 9.757, 6.739], [8.777, 9.088, 2.635], [2.241, 8.254, 4.298], [10.703, 5.509, 1.796], [9.758, 10.924, 4.214], [7.834, 9.416, 5.506], [7.523, 2.822, 6.784], [3.064, 3.101, 11.015], [8.743, 5.822, 3.569], [0.084, 6.875, 3.991], [2.012, 9.594, 10.808], [3.329, 0.733, 0.838], [8.464, 9.662, 8.065], [5.083, 2.641, 1.712], [10.359, 6.404, 8.31], [5.77, 7.682, 9.826], [9.38, 2.636, 0.627], [9.119, 5.326, 10.455], [4.501, 2.716, 8.14], [6.767, 7.379, 3.506], [2.419, 5.682, 4.337], [6.455, 0.583, 5.685], [7.364, 7.528, 7.092], [10.701, 4.298, 4.13], [6.713, 5.58, 5.364], [4.01, 7.807, 7.854], [1.989, 3.073, 4.104], [0.788, 8.532, 8.429], [9.433, 3.154, 8.754], [10.795, 2.045, 5.221], [6.681, 8.513, 1.236]], "Si": [[8.081, 3.657, 8.081], [10.303, 5.637, 3.366], [7.17, 5.849, 3.831], [9.982, 10.175, 2.805], [5.094, 4.091, 2.497], [8.624, 9.449, 9.677], [7.189, 8.746, 2.751], [1.499, 6.914, 4.787], [1.939, 9.571, 3.425], [6.915, 6.008, 6.909], [2.96, 4.204, 4.745], [0.587, 5.753, 0.513], [5.784, 2.356, 8.921], [4.8, 6.794, 8.82], [7.433, 1.211, 6.802], [4.184, 2.037, 0.518], [4.196, 9.309, 7.241], [1.983, 10.994, 6.037], [10.528, 1.673, 1.188], [3.67, 6.087, 0.464], [10.218, 0.592, 5.604], [3.183, 10.149, 0.711], [0.114, 7.53, 7.39], [9.647, 6.637, 9.743], [1.584, 2.925, 10.317], [6.384, 10.054, 5.152], [0.408, 2.873, 3.998], [8.447, 8.677, 6.792], [5.457, 8.349, 0.247]]}}, "run_times": ["melt and quench on the learned potential PET-MAD-S 1.6 (with VASP's single points, to correct its pressure), 4 runs (97 to 102 atoms): 5,007 to 5,556 s each on 4 vCPUs (AMD EPYC).", "r²SCAN+rVV10 relaxation in VASP, 6 runs (97 to 102 atoms): 191 to 400 s each on 16 vCPUs (AMD EPYC, Intel Xeon).", "r²SCAN response to a field in VASP, 4 runs (97 to 102 atoms): 709 to 927 s each on 16 vCPUs (AMD EPYC, Intel Xeon).", "r²SCAN+rVV10 force constants in VASP, 4 runs (97 to 102 atoms): 413 to 784 s each on 16 vCPUs (AMD EPYC, Intel Xeon).", "r²SCAN+rVV10 elastic constants in VASP, 6 runs (97 to 102 atoms): 454 to 1,148 s each on 16 vCPUs (AMD EPYC, Intel Xeon).", "HSE06 levels in VASP, 4 runs (97 to 102 atoms): 81 to 132 s each on 16 vCPUs (AMD EPYC, Intel Xeon).", "r²SCAN optical spectrum in VASP, 4 runs (97 to 102 atoms): 403 to 768 s each on 16 vCPUs (AMD EPYC, Intel Xeon).", "r²SCAN response to a field in VASP (again, by damped steps, as the Born charges had missed their sum rule) (97 atoms): 1,264 s on 16 vCPUs (AMD EPYC).", "melt and quench on the learned potential PET-MAD-S 1.6, 2 runs (102 atoms): 7,763 to 7,839 s each on 4 vCPUs (AMD EPYC)."]}